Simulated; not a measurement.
{"formula": "V6AlGe", "space_group": "Pm-3", "property": "magnetic moments under pressure", "method": {"name": "r²SCAN, from cells of slightly less and more volume with the shape and atoms relaxed, at 0 K", "program": "dft", "known_error": "In our tests of r²SCAN on three strongly magnetic metals, the net moment's fall with pressure was within 12% of the measured one in two of them, but three times too small in YFe₂, and in 29 crystals whose d ln m/d ln V was 1 or more, another meta-GGA found no magnetic order in half, and typically differed by a factor of two in the rest."}, "caution": "The crystal's structure or ground state is in some doubt; see the notes after the results.", "values": {"log_moment_slope_with_log_volume": 0.4, "hydrostatic_bulk_modulus_GPa": 183}, "structure": {"cell": {"a": 4.759}, "sites": [["V", "6f", 0.2499, 0, 0.5], ["Al", "1a", 0, 0, 0], ["Ge", "1b", 0.5, 0.5, 0.5]], "relaxed_in": "r²SCAN", "starting_structure": "a calculated one from the Materials Project"}, "ground_state": {"method": "r²SCAN", "program": "dft", "energy_above_hull_meV_per_atom": 53, "magnetic_order": "ferromagnetic", "kind_of_order_is_decided_in_this_method": false}, "notes_on_the_results": {"notes": ["With 2% less and more volume (steps of 0.02 in ln V), and the shape and atoms relaxed, in the same magnetic order, the pressure changes by +3.80 and −3.51 GPa, which is a bulk modulus of 183 GPa.", "The integral of the spin density's size, which is 0.30 μB per atom, changes by −0.55% when squeezed and by +1.03% when stretched, so d ln m/d ln V is 0.40. The net moment changes by −0.009 and +0.020 μB per formula unit.", "The remaining notes are on the crystal's structure and ground state.", "The magnetic order is undecided, since the lowest states are too close to rank with confidence. DFT often gives a metal weak moments that the real one lacks, so this one's may not be real."]}, "run_times": {"this_property": ["r²SCAN relaxation in a fixed cell, 3 runs (8 atoms, 864 k-points, spin-polarised): from 8 s (1 step) to 13 s (3 steps) on 16 vCPUs (AMD EPYC), summing to 31 s."]}}